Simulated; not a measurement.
{"formula": "TaMn2", "space_group": "P6_3/mmc", "property": "relaxed structure and ground state", "method": {"name": "BLYP", "program": "dft", "in_general": "The crystal is relaxed with density functional theory in a plane-wave PAW code, using BLYP, a GGA functional, with spin. DFT starts from a learned potential's guess (PET-MAD or PET-OMat) where that lies near the starting structure, and from the starting structure too where the guess goes far. A few collinear magnetic orders are tried wherever a moment survives, and the relaxation keeps the starting symmetry unless such an order lowers it. All this is at 0 K, for perfectly ordered crystals, without zero-point energy, spin–orbit coupling, a Hubbard U or long-range dispersion forces."}, "values": {"volume_Å3_per_atom": 13.68, "density_g_per_cm3": 11.76, "formation_energy_eV_per_atom": -0.189, "band_gap_eV": 0.0, "magnetic_order": "antiferromagnetic", "net_spin_moment_μB_per_formula_unit": 0.0, "largest_atomic_spin_moment_μB": 1.06}, "structure": {"cell": {"a": 4.861, "c": 8.024}, "sites": [["Ta", "4f", "1/3", "2/3", 0.0646], ["Mn", "2a", 0, 0, 0], ["Mn", "6h", 0.8279, 0.6558, 0.25]], "relaxed_in": "BLYP", "starting_structure": "a calculated one from the Materials Project", "before_relaxation": {"space_group": "P6_3/mmc", "cell": {"a": 4.952, "c": 7.869}, "sites": [["Ta", "4f", "1/3", "2/3", 0.0603], ["Mn", "2a", 0, 0, 0], ["Mn", "6h", 0.8301, 0.6602, 0.25]]}}, "notes_on_the_results": {"notes": ["Relaxed TaMn₂: space group P6_3/mmc, 12 atoms in the primitive cell, 13.68 Å³ per atom, 11.76 g/cm³", "Neighbours: Ta has 12 Mn (9 at 2.85 and 3 at 2.87 Å) and 4 Ta (1 at 2.97 and 3 at 2.99 Å). Mn1 has 6 Mn at 2.47 Å and 6 Ta at 2.85 Å [icosahedron]. Mn2 has 6 Mn (2 at 2.35, 2 at 2.47 and 2 at 2.51 Å) and 6 Ta (4 at 2.85 and 2 at 2.87 Å) [icosahedron].", "Formation energy: −0.189 eV per atom, from bcc Ta (space group Im-3m) and α-Mn (space group I-43m, taken as ferrimagnetic, unlike the real metal).", "Magnetism: antiferromagnetic, with no net moment. Spins are opposed in 2/3 of the Mn2–Mn2 pairs at 2.35 Å and in none of the Mn1–Mn2 pairs at 2.47 Å. The moments within atomic spheres, whose radii are about 0.4 of each atom's shortest bond and so grow with it, are Ta ±0.03; Mn1 ±1.06; Mn2 ±0.94 and ±0.82 μB.", "This is the lowest state found from 30 collinear starts. On the structure relaxed from parallel spins, rougher runs with fewer k-points give the states these energies in meV per Mn, by the share of pairs that are opposed: this order (2/3 of Mn2–Mn2 at 2.35 Å, none of Mn1–Mn2 at 2.47 Å and none of Mn1–Mn1 at 4.00 Å), −10.8; parallel on Mn1 and Mn2 with the smaller Mn2 opposed (0.3 to 0.8 μB on Mn), −0.4; parallel (0.4 to 0.8 μB on Mn), 0. With each relaxed and with the full k-points, this state lies 13.0 meV per Mn below the state that is the list's zero. The list leaves out further states, from 0.0 up.", "This order strains the crystal by up to 0.4% and shifts atoms by up to 0.02 Å, which is averaged out in the structure above.", "Band gap (BLYP): none, so it is a metal. The density of states at the Fermi level, averaged over about 0.1 eV, is 1.10 per eV per atom."]}, "run_times": {"this_calculation": ["BLYP single point, 12 runs (12 atoms): from 4 s (320 k-points, light settings) to 3.2 min (320 k-points, spin-polarised, light settings) on 4 vCPUs, summing to 5.6 min.", "BLYP single point, 7 runs (spin-polarised): from 8 s to 64 s (both of those: 24 atoms, 160 k-points, light settings) on 16 vCPUs, summing to 3.8 min.", "BLYP relaxation, 5 runs (spin-polarised): from 14 s (12 atoms, 320 k-points, 6 steps) to 73 s (24 atoms, 108 k-points, 8 steps) on 16 vCPUs, summing to 3.0 min.", "BLYP single point, 10 runs (12 atoms, 320 k-points, spin-polarised, light settings): 16 s to 11 min each on 4 vCPUs, summing to 23 min.", "BLYP single point, 11 runs (spin-polarised, light settings): from 39 s (24 atoms, 160 k-points) to 4.9 min (12 atoms, 320 k-points) on 16 vCPUs, summing to 23 min.", "BLYP single point with band energies (24 atoms, 270 k-points, bands at 145 k-points, spin-polarised): 89 s on 16 vCPUs (Intel Xeon).", "Together these used 10 vCPU-hours."]}}